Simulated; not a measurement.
{"formula": "Na3Sr3Bi2P", "space_group": "P-62m", "property": "electric field gradients and quadrupole couplings", "method": {"name": "r²SCAN+rVV10", "program": "dft", "known_error": "In our tests on 74 crystals, 83 quadrupole couplings of various elements lay typically 10% from the measured ones, and within 25% four times in five, though small ones can be far off."}, "notes": ["The gradients are for atoms at rest. Vzz is the tensor's principal value of largest size. A coupling is the size of eQVzz/h, for the isotope's tabulated quadrupole moment Q (Stone, IAEA, INDC(NDS)-0833, 2021, and for Bi arXiv:2503.19488). The gradients are calculated with harder PAW data than usual, which can change the gradients at elements other than Bi by about a tenth.", "Spin–orbit coupling is left out, which can move the gradients at and beside Bi. In our tests it moved some heavy elements' by next to nothing, and Bi's in Bi₂Se₃ by over half.", "The remaining notes are on the crystal's structure and ground state.", "Without spin–orbit coupling, the gap in r²SCAN+rVV10 of a compound of Pb, Bi or Po can be far wider than the real one, as it is in PbTe and Bi₂Te₃.", "With spin–orbit coupling a gap in r²SCAN+rVV10 is usually too narrow, so it needn't be nearer the real one than the gap without."], "structure": {"cell": {"a": 8.138, "c": 4.786}, "sites": [["Na", "3f", 0.2291, 0, 0], ["Sr", "3g", 0.6077, 0, 0.5], ["Bi", "2c", "1/3", "2/3", 0], ["P", "1b", 0, 0, 0.5]], "relaxed_in": "r²SCAN+rVV10", "starting_structure": "a calculated one, made by putting other elements into a structure from the Materials Project or the Crystallography Open Database and relaxing it with the learned potential PET-OMat"}, "values": {"sites": {"Na": {"Vzz_1e21_V_per_m2": 0.46, "asymmetry": 0.55, "isotope": "23Na", "quadrupole_coupling_size_MHz": 1.16, "highest_NQR_line_MHz": 0.611}, "Sr": {"Vzz_1e21_V_per_m2": 2.75, "asymmetry": 0.24, "isotope": "87Sr", "quadrupole_coupling_size_MHz": 20.3, "highest_NQR_line_MHz": 3.36}, "Bi": {"Vzz_1e21_V_per_m2": -8.2, "asymmetry": 0.0, "Vzz_axis": "along c", "isotope": "209Bi", "quadrupole_coupling_size_MHz": 83.6, "highest_NQR_line_MHz": 13.9}, "P": {"Vzz_1e21_V_per_m2": 0.094, "asymmetry": 0.0}}}, "ground_state": {"method": "r²SCAN+rVV10", "program": "dft", "energy_above_hull_meV_per_atom": 25, "magnetic_order": "none"}, "notes_on_the_results": {"notes": ["By Löwdin's projections, Bi's p orbital along the axis of Vzz holds 1.40 electrons, and the two across it 1.40 each on average. These counts move charge from anions to cations, so they compare only between sites with like neighbours, and to about 0.03 electron. In our tests an imbalance of under 0.2 electron followed the gradient poorly."]}, "run_times": {"this_property": ["r²SCAN+rVV10 single point with electric field gradients (9 atoms, 200 k-points, 800 eV cutoff): 66 s on 4 vCPUs (Intel Xeon).", "r²SCAN+rVV10 single point (9 atoms, 200 k-points): 35 s on 4 vCPUs (Intel Xeon).", "Together these used 6.7 vCPU-minutes."]}}